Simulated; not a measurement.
{"formula": "LaMgCu2", "space_group": "R-3m", "property": "orbital make-up of the electronic states", "method": {"name": "r²SCAN, with Löwdin's projections of the states", "program": "our DFT code", "known_error": "In our tests on 61 crystals, our DFT code and VASP agreed within 0.05 eV on a centre and 1 point on a share nine times in ten, but another choice of orbitals often changes a share by 10 to 60% of itself, and typically moves a centre by 0.1 eV, or by 0.3 for an early metal's d and 0.7 for a metal's p."}, "notes": ["Our DFT code projects the states on free atoms' orbitals, made orthogonal by Löwdin's method, and our own script averages over energy, so counts and shares are approximate.", "A shell's centre is the mean energy of the middle 80% of its filled states, over all its element's atoms, and its marks are the means around their 10% and 90% points. Its count includes its share of the bonds, so a formally empty shell has one too.", "Energies are from the Fermi level, and states are counted down to −12 eV, or −17 for La 5d. A shell may have gaps between its marks, so its centre is a mean and needn't be a level. Weight in a distant band can pull a mark far out, and the centre too.", "Densities of states are of both spins, and are converged to about 5%, except beside narrow peaks and in dips. Those at the Fermi level are averaged over about 0.1 eV, so beside a steep edge they take in its tail.", "The rest of the states lies in shells that aren't named, such as most elements' outer s, or in no orbital, as between the atoms. Most metals' empty p shells aren't projected on, so their neighbours' counts and shares take in part of that weight.", "The d shell of La is wide enough to take in part of the neighbours' states, so its weight in the filled states and at the Fermi level can be too high.", "The f shell of La is empty in the free atom, so its count is mixed in from other states, and its weight in the filled states and at the Fermi level depends much on the projection."], "values": {"filled_shells": {"La 5d": {"electrons_per_atom": 2.7, "centre_eV": -1.9, "lower_mark_eV": -4.4, "upper_mark_eV": -0.2}, "La 4f": {"electrons_per_atom": 0.2, "centre_eV": -1.77, "lower_mark_eV": -3.6, "upper_mark_eV": -0.1}, "Cu 3d": {"electrons_per_atom": 9.7, "centre_eV": -3.15, "lower_mark_eV": -3.7, "upper_mark_eV": -2.6}}, "states_at_the_fermi_level_per_eV_per_atom": 0.7, "mean_states_per_eV_per_atom_in_ranges_from_the_fermi_level": {"−1.5 to 0 eV": 0.47, "−0.3 to 0 eV": 0.71, "0 to 0.3 eV": 0.6, "0 to 1.5 eV": 0.58}, "shares_at_the_fermi_level_percent": {"La 5d": 54, "Cu 3d": 6, "La 4f": 4, "the rest": 35}, "states_at_the_fermi_level_per_eV_per_atom_of_its_element": {"La 5d": 1.52, "La 4f": 0.12, "Cu 3d": 0.086}}, "structure": {"cell": {"a": 4.543, "c": 14.048}, "sites": [["La", "3a", 0, 0, 0], ["Mg", "3b", 0, 0, 0.5], ["Cu", "6c", 0, 0, 0.2046]], "relaxed_in": "r²SCAN", "starting_structure": "a calculated one from the Alexandria database"}, "ground_state": {"method": "r²SCAN", "program": "our DFT code", "energy_above_hull_meV_per_atom": 29, "magnetic_order": "none"}, "notes_on_the_results": {"notes": ["Within 1.5 eV of the Fermi level the density of states, per eV and atom and averaged over about 0.1 eV, is highest (0.91) at +0.60 eV. It stays above half of that from +0.43 to +1.03 eV. Within 1.5 eV of the Fermi level it is lowest (0.31) at +1.15 eV."]}, "run_times": {"this_property": ["Our DFT code, r²SCAN single point with density of states (4 atoms, 9×9×9 k-mesh, 17×17×17 k-mesh for the density of states): 34 s on 4 vCPUs (Intel Xeon)."]}}